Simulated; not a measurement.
{"formula": "SrNi5Zn7", "space_group": "Imm2", "property": "Bader charges", "method": {"name": "r²SCAN, with Bader's analysis of the density", "program": "our DFT code", "known_error": "In our tests on over 100 crystals, our DFT code's and VASP's mean charges of an element differed by 0.01 e in the median, and by about 0.3 e at most, in perchlorates, where our DFT code's match a calculation with all the electrons."}, "notes": ["Sites are numbered by element in the order of the structure's list, and are given only where an element's atoms differ by 0.05 e or more.", "A Bader charge is not an oxidation state: in a salt it's usually smaller, and in an alloy it also counts how the atoms share the space.", "Our own script averages the atoms' charges, and gives any maximum of the density on a bond between two like atoms of a non-metal or metalloid to those atoms.", "Electrons between the atoms, as in an electride, count as an atom's unless the density has a maximum there."], "values": {"mean_charges_e": {"Sr": 1.3, "Ni": -0.36, "Zn": 0.07}, "charges_of_unlike_sites_e": {"Ni1": -0.31, "Ni2": -0.38, "Zn1": 0.09, "Zn2": 0.15, "Zn3": 0.0, "Zn4": 0.02, "Zn5": 0.12}, "mean_basin_volumes_Å3": {"Sr": 16.1, "Ni": 13.5, "Zn": 13.8}}, "structure": {"cell": {"a": 4.989, "b": 8.546, "c": 8.477}, "sites": [["Sr", "2a", 0, 0, 0], ["Ni", "2b", 0, 0.5, 0.2689], ["Ni", "8e", 0.2483, 0.2509, 0.757], ["Zn", "2a", 0, 0, 0.3489], ["Zn", "2a", 0, 0, 0.661], ["Zn", "2b", 0, 0.5, 0.741], ["Zn", "4d", 0, 0.2769, 0.5031], ["Zn", "4d", 0, 0.3481, 0.0169]], "relaxed_in": "r²SCAN", "starting_structure": "a calculated one from the Alexandria database"}, "ground_state": {"method": "r²SCAN", "program": "our DFT code", "energy_above_hull_meV_per_atom": 58, "magnetic_order": "none"}, "run_times": {"this_property": ["Our DFT code, r²SCAN single point with Bader charges (13 atoms, 500 k-points): 20 s on 16 vCPUs (AMD EPYC)."]}}